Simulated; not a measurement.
{"material": "amorphous SiO₂/largely crystalline HfO₂ with an oxide layer of 50% Lu and 50% Mo", "family": "dipole layers between amorphous silica and largely crystalline hafnia", "design": {"dopant": "Lu", "codopant": "Mo", "share": 50}, "added_cations_1e14_per_cm2": {"Lu": 3.63, "Mo": 3.63}, "method": "Learned potentials made this structure. NEP89 quenched the two films, and PET-MAD relaxed them, and then, with every mass set to 25 u, melted the middle of the stack at 5000 K, held it at 3200 K for 4.5 ps, cooled it to 1400 K in 9 ps and then to 100 K, and relaxed it. r²SCAN at 500 eV (PAW, Γ point, dipole correction) then relaxed it for up to 12 steps, towards 0.12 eV/Å. Atoms tagged 0 stayed where the potentials put them, and those tagged 2 moved as one body. The undoped stacks' and crystalline oxides' values were calculated beforehand in the DFT code, with the same PAW files. A threshold shift is the vacuum step of a blank, which is the same stack with a layer of HfO₂, less this stack's.", "check_against_measurements": "This method missed its check: for six elements, differences between mean shifts were 0.32 V off, where 0.25 was allowed and predicting no change gives 0.44. That supports a large change's direction, and not its size. The other quantities are unchecked. No measured shift was compared for Lu. No measured shift was compared for Mo.", "limits": "There is no silicon channel, gate metal or fixed charge, and the layer was put at the interface by hand. The potentials have no explicit long-range electrostatics. PET-MAD's energies favour large dipoles more than r²SCAN's do, so it probably exaggerates differences between layers. The slab's free faces can set its gap. The melt's height is fixed by an assumed volume for each oxide, which the added thickness mostly repeats.", "note": "This is one small glass. Its step scatters from glass to glass by 0.6 to 1.2 V, depending on the layer, so only the mean of many is a prediction. A state's shares are as the DFT code divides it among the atoms, and another division would give other shares.", "zero_of_the_shifts": "The blank only adds HfO₂ to HfO₂, which should shift nothing, yet its vacuum step lies 0.26 ± 0.05 V from that of the stack with no layer, for an unknown cause. So the zero of these shifts is unsure by about that much, and those from the blank were mostly more negative than the measured ones. This layer's mean shift is negative from the blank and positive from the stack with no layer, so the calculation doesn't show which way it moves a threshold.", "threshold_shift_of_all_cells_V": {"mean": -0.122, "standard_error": 0.081, "cells": 127, "mean_from_the_stack_with_no_layer": 0.147}, "r2SCAN": {"vacuum_step_hafnia_less_silica_eV": -2.712, "slab_gap_eV": 1.33, "highest_filled_state_shares": {"Si": 0.04, "O": 0.92, "Hf": 0.0, "Mo": 0.0, "Lu": 0.03}, "lowest_empty_state_shares": {"Si": 0.0, "O": 0.35, "Hf": 0.05, "Mo": 0.6, "Lu": 0.0}, "threshold_shift_V": 1.018, "largest_force_left_eV_per_angstrom": 1.123, "dopants": {"Lu": {"effective_coordination_number": 4.5, "oxygen_bond_angstrom": 2.171, "share_of_its_oxygens_on_Si": 0.58, "share_of_its_oxygens_on_Hf": 0.21}, "Mo": {"effective_coordination_number": 4.06, "oxygen_bond_angstrom": 1.792, "share_of_its_oxygens_on_Si": 0.06, "share_of_its_oxygens_on_Hf": 0.39}}, "Si_O_Si_bridges": 42, "oxygens_on_one_Si": 12, "O_O_bonds": 0}, "structure_from_the_learned_potentials": {"cell_angstrom": [10.5, 10.5, 30.0], "elements": "Si O O O O O Si O O O O O Si Si O Si O O O Si O O O Si O Si Si Si O O Si Si O Si Si Si O O O Si Si O Si O O Si O O O O O Si O Si O O O O Si O Si O Si O O O O O O O O O O O O O O O Hf Hf O O O O O Hf Hf Hf Hf O O O O O O O Hf O Hf Hf O Hf O Hf Hf O O O O O Hf O O O O O O Hf O O O Hf O O Hf Hf O Hf O O Hf O Hf Hf O Hf O O O O O O Hf Hf Mo O Mo Lu O O O Mo O Mo Lu O O O O O Lu O O O O O O O O Lu", "tags": "11011111001111111000010010000111011000100000100000101010101000101110011111122212122121211121221121222221222111211212211212111112221221221112221111111111111111111111111111", "positions_angstrom": [[10.049, 1.417, 11.729], [2.21, 4.306, 12.764], [5.498, 1.942, 7.784], [5.724, 7.96, 11.882], [8.461, 1.37, 11.957], [3.756, 7.648, 10.006], [2.558, 6.77, 9.425], [9.443, 8.239, 10.552], [8.62, 5.064, 6.684], [3.021, 6.167, 7.99], [3.011, 1.768, 12.339], [7.58, 3.356, 10.479], [4.907, 8.62, 10.63], [7.24, 2.505, 11.842], [4.178, 5.984, 12.465], [7.279, 3.605, 16.605], [6.523, 5.605, 11.22], [2.45, 4.68, 5.781], [6.457, 4.384, 8.013], [3.416, 8.642, 6.245], [3.221, 0.674, 7.424], [8.251, 5.708, 9.234], [1.993, 8.897, 7.041], [6.089, 3.212, 6.962], [10.463, 5.731, 14.522], [8.752, 9.887, 7.306], [2.376, 6.126, 6.475], [6.188, 8.374, 7.796], [5.011, 3.895, 5.958], [3.808, 1.526, 9.869], [3.222, 4.96, 11.684], [4.274, 2.162, 11.276], [9.232, 0.253, 6.006], [7.928, 4.965, 10.648], [1.966, 1.169, 15.585], [0.744, 7.982, 7.568], [3.233, 3.182, 7.776], [9.786, 8.64, 7.478], [1.18, 7.584, 9.1], [7.53, 5.58, 7.8], [8.826, 3.444, 6.585], [0.48, 1.343, 7.624], [0.002, 1.269, 6.064], [3.533, 9.895, 5.214], [2.33, 5.588, 10.502], [3.462, 3.5, 6.177], [7.404, 2.807, 6.114], [4.726, 8.61, 7.178], [8.807, 0.345, 8.625], [3.287, 2.171, 5.27], [6.423, 6.2, 13.832], [3.953, 1.818, 8.325], [4.153, 3.76, 11.116], [2.821, 0.724, 5.818], [7.251, 3.438, 13.1], [9.991, 2.781, 5.657], [5.773, 1.746, 11.673], [9.069, 2.975, 8.127], [5.75, 6.421, 12.364], [6.768, 6.92, 7.378], [9.789, 1.638, 8.684], [0.836, 6.633, 6.637], [1.935, 2.792, 13.157], [7.237, 9.408, 7.132], [4.098, 9.822, 11.333], [10.377, 1.801, 10.184], [0.433, 2.357, 12.74], [3.229, 7.18, 5.564], [1.272, 0.677, 5.303], [9.1, 5.204, 11.693], [8.285, 3.95, 15.456], [5.988, 8.746, 9.385], [9.006, 5.443, 21.128], [8.761, 0.096, 19.163], [9.085, 3.676, 19.246], [10.086, 5.362, 24.736], [2.029, 5.368, 24.775], [7.597, 3.62, 22.967], [2.362, 5.406, 19.167], [0.881, 0.113, 24.356], [0.751, 0.586, 18.858], [10.123, 3.612, 22.779], [2.03, 8.862, 24.776], [6.588, 3.663, 19.416], [4.83, 5.374, 24.717], [10.274, 0.241, 20.644], [3.461, 8.867, 23.241], [10.473, 3.645, 20.682], [5.078, 3.544, 20.641], [3.716, 8.764, 21.115], [4.832, 1.873, 24.719], [3.424, 10.453, 19.329], [10.123, 7.114, 22.779], [4.872, 7.119, 22.759], [1.055, 1.862, 20.966], [6.283, 8.899, 20.941], [8.714, 5.37, 23.263], [3.737, 7.346, 19.043], [8.713, 1.87, 23.263], [0.881, 7.115, 24.358], [7.599, 7.122, 22.968], [6.122, 0.122, 24.351], [4.83, 8.871, 24.715], [2.346, 1.768, 19.345], [0.882, 3.614, 24.358], [2.343, 0.114, 22.958], [4.87, 3.617, 22.763], [9.009, 1.872, 21.113], [7.476, 2.194, 17.374], [3.723, 5.252, 20.74], [6.123, 3.621, 24.35], [1.077, 9.013, 20.573], [5.643, 3.824, 16.117], [7.27, 5.372, 24.78], [3.723, 1.872, 21.071], [2.345, 3.617, 22.961], [10.086, 8.87, 24.735], [7.722, 8.79, 19.512], [6.25, 1.582, 20.607], [2.032, 1.863, 24.775], [6.488, 7.15, 19.076], [6.123, 7.122, 24.348], [4.066, 3.066, 18.815], [7.266, 5.03, 17.498], [5.132, 7.123, 20.632], [7.681, 5.411, 19.479], [0.145, 8.229, 16.143], [3.462, 1.866, 23.244], [7.273, 1.873, 24.785], [7.595, 0.123, 22.969], [3.848, 3.393, 16.865], [7.27, 8.873, 24.781], [3.461, 5.369, 23.243], [4.985, 0.035, 20.663], [2.342, 7.117, 22.956], [8.713, 8.872, 23.262], [9.044, 8.892, 21.122], [1.008, 5.387, 20.849], [3.132, 5.11, 17.279], [4.87, 0.12, 22.762], [10.09, 1.864, 24.732], [10.121, 0.11, 22.776], [10.36, 7.095, 20.671], [7.82, 2.061, 19.35], [6.248, 9.706, 16.869], [2.24, 2.633, 14.762], [10.146, 8.56, 12.05], [6.242, 6.217, 15.964], [5.47, 8.192, 16.362], [0.425, 0.916, 15.911], [2.582, 0.041, 14.623], [10.019, 6.559, 15.999], [5.778, 0.458, 15.841], [2.482, 8.703, 19.297], [8.418, 5.094, 13.67], [2.743, 1.653, 16.999], [0.223, 10.446, 12.081], [6.222, 5.441, 20.975], [0.047, 5.616, 17.347], [6.006, 10.051, 18.675], [2.486, 9.945, 12.625], [1.372, 8.098, 12.3], [9.102, 7.996, 13.287], [8.012, 9.385, 17.023], [1.3, 7.114, 19.153], [8.232, 6.778, 15.79], [1.995, 9.147, 17.72], [1.457, 3.598, 19.125], [8.996, 7.208, 19.184], [10.252, 10.038, 17.202]]}, "structure_after_r2SCAN": {"cell_angstrom": [10.5, 10.5, 30.0], "elements": "Si O O O O O Si O O O O O Si Si O Si O O O Si O O O Si O Si Si Si O O Si Si O Si Si Si O O O Si Si O Si O O Si O O O O O Si O Si O O O O Si O Si O Si O O O O O O O O O O O O O O O Hf Hf O O O O O Hf Hf Hf Hf O O O O O O O Hf O Hf Hf O Hf O Hf Hf O O O O O Hf O O O O O O Hf O O O Hf O O Hf Hf O Hf O O Hf O Hf Hf O Hf O O O O O O Hf Hf Mo O Mo Lu O O O Mo O Mo Lu O O O O O Lu O O O O O O O O Lu", "tags": "11011111001111111000010010000111011000100000100000101010101000101110011111122212122121211121221121222221222111211212211212111112221221221112221111111111111111111111111111", "positions_angstrom": [[10.032, 1.423, 11.722], [2.25, 4.27, 12.787], [5.498, 1.942, 7.784], [5.682, 7.997, 11.931], [8.456, 1.445, 12.018], [3.765, 7.603, 10.027], [2.553, 6.75, 9.426], [9.332, 8.116, 10.555], [8.62, 5.064, 6.684], [3.021, 6.167, 7.99], [3.033, 1.735, 12.299], [7.542, 3.399, 10.507], [4.914, 8.598, 10.611], [7.205, 2.532, 11.852], [4.156, 5.99, 12.454], [7.318, 3.412, 16.338], [6.609, 5.675, 11.359], [2.45, 4.68, 5.781], [6.457, 4.384, 8.013], [3.416, 8.642, 6.245], [3.221, 0.674, 7.424], [8.233, 5.718, 9.251], [1.993, 8.897, 7.041], [6.089, 3.212, 6.962], [10.433, 5.782, 14.469], [8.752, 9.887, 7.306], [2.376, 6.126, 6.475], [6.188, 8.374, 7.796], [5.011, 3.895, 5.958], [3.79, 1.54, 9.864], [3.226, 4.943, 11.676], [4.294, 2.151, 11.258], [9.232, 0.253, 6.006], [7.95, 4.99, 10.673], [1.896, 0.973, 15.412], [0.744, 7.982, 7.568], [3.233, 3.182, 7.776], [9.786, 8.64, 7.478], [1.184, 7.586, 9.107], [7.53, 5.58, 7.8], [8.826, 3.444, 6.585], [0.48, 1.343, 7.624], [0.002, 1.269, 6.064], [3.533, 9.895, 5.214], [2.321, 5.554, 10.496], [3.462, 3.5, 6.177], [7.404, 2.807, 6.114], [4.726, 8.61, 7.178], [8.807, 0.345, 8.625], [3.287, 2.171, 5.27], [6.311, 6.224, 13.935], [3.953, 1.818, 8.325], [4.189, 3.756, 11.135], [2.821, 0.724, 5.818], [7.109, 3.471, 13.11], [9.991, 2.781, 5.657], [5.784, 1.712, 11.65], [9.069, 2.975, 8.127], [5.714, 6.465, 12.432], [6.768, 6.92, 7.378], [9.789, 1.638, 8.684], [0.836, 6.633, 6.637], [1.978, 2.742, 13.118], [7.237, 9.408, 7.132], [4.108, 9.84, 11.228], [10.362, 1.826, 10.189], [0.477, 2.306, 12.729], [3.229, 7.18, 5.564], [1.272, 0.677, 5.303], [9.138, 5.146, 11.727], [8.471, 3.822, 15.354], [6.011, 8.703, 9.394], [8.89, 5.164, 20.889], [8.605, -0.254, 18.846], [8.976, 3.401, 19.014], [9.942, 5.073, 24.461], [1.885, 5.079, 24.5], [7.453, 3.331, 22.692], [2.055, 5.184, 18.598], [0.737, -0.176, 24.081], [0.577, 0.348, 18.543], [9.98, 3.323, 22.504], [1.886, 8.572, 24.5], [6.484, 3.363, 19.26], [4.687, 5.085, 24.442], [10.154, -0.038, 20.344], [3.318, 8.578, 22.966], [10.388, 3.368, 20.407], [4.868, 3.297, 20.345], [3.559, 8.434, 20.826], [4.688, 1.584, 24.444], [3.293, 10.19, 19.114], [9.979, 6.825, 22.504], [4.728, 6.83, 22.483], [0.928, 1.56, 20.69], [6.095, 8.575, 20.671], [8.57, 5.081, 22.988], [3.54, 7.059, 18.68], [8.57, 1.581, 22.988], [0.738, 6.826, 24.082], [7.456, 6.833, 22.692], [5.978, -0.167, 24.076], [4.687, 8.582, 24.44], [2.238, 1.504, 19.036], [0.739, 3.324, 24.083], [2.199, -0.175, 22.682], [4.727, 3.328, 22.487], [8.869, 1.57, 20.834], [7.464, 1.984, 17.108], [3.584, 4.972, 20.362], [5.98, 3.332, 24.075], [0.93, 8.79, 20.316], [5.709, 3.604, 15.831], [7.127, 5.083, 24.505], [3.595, 1.61, 20.822], [2.202, 3.328, 22.685], [9.943, 8.581, 24.46], [7.531, 8.491, 19.308], [6.152, 1.223, 20.337], [1.889, 1.574, 24.5], [6.289, 6.847, 18.728], [5.98, 6.832, 24.072], [4.045, 2.64, 18.518], [7.201, 4.756, 17.338], [4.902, 6.783, 20.309], [7.551, 5.12, 19.293], [-0.055, 8.053, 16.232], [3.319, 1.577, 22.968], [7.13, 1.584, 24.51], [7.452, -0.166, 22.694], [3.946, 2.976, 16.541], [7.127, 8.584, 24.506], [3.318, 5.08, 22.968], [4.855, -0.238, 20.413], [2.199, 6.828, 22.681], [8.57, 8.583, 22.986], [8.874, 8.608, 20.867], [0.868, 5.149, 20.464], [3.253, 4.712, 16.99], [4.726, -0.169, 22.487], [9.947, 1.575, 24.456], [9.978, -0.179, 22.501], [10.232, 6.851, 20.395], [7.685, 1.783, 19.106], [6.048, 9.862, 16.529], [2.316, 2.491, 14.717], [10.054, 8.519, 12.016], [6.094, 6.173, 16.076], [5.398, 8.274, 16.075], [0.329, 0.788, 15.573], [2.545, -0.125, 14.453], [9.972, 6.359, 16.023], [5.146, 0.726, 15.892], [2.353, 8.459, 18.995], [8.302, 5.104, 13.647], [2.606, 1.357, 16.852], [0.138, 10.406, 11.998], [6.076, 5.204, 20.738], [0.331, 5.32, 17.211], [5.982, 9.835, 18.375], [2.44, 9.882, 12.439], [1.293, 8.057, 12.213], [9.038, 7.97, 13.281], [7.784, 9.769, 16.183], [1.103, 6.966, 18.866], [8.182, 6.568, 15.857], [1.987, 8.942, 17.415], [1.363, 3.312, 18.856], [8.821, 6.914, 18.937], [9.912, 10.037, 16.864]]}, "run_times": ["melt and quench of 2 cells with the learned potential PET-MAD, 64 runs (170 atoms): 2,502 to 6,261 s each on 4 vCPUs (AMD EPYC, Intel Xeon).", "r²SCAN relaxation, 128 runs (170 atoms): 121 to 1,230 s each on 16 vCPUs (AMD EPYC, Intel Xeon).", "HSE06 single point, 4 runs (170 atoms): 420 to 879 s each on 16 vCPUs (AMD EPYC)."]}